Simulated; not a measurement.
{"formula": "C4H4N6S2", "space_group": "C2/c", "property": "band gap", "method": {"name": "HSE06, without phonons or spin–orbit coupling, but for the values that name the coupling", "program": "dft", "known_error": "In our tests on crystals of molecules or rare-gas atoms, HSE06's gap was 2 to 4.6 eV narrower than our G₀W₀'s and 3.8 narrower than one measured band gap, though 0.3 above one edge of absorption."}, "notes": ["HSE06's band edges were sought on its k-mesh, at points where the ground state's bands lie at or near their edges, and where its own levels pointed to a narrower gap. So a place that symmetry doesn't fix is usually taken from those bands, and is only rough.", "Coordinates of k are in the reciprocal axes of the conventional cell."], "values": {"band_gap_eV": 4.72, "gap_type": "indirect", "valence_top_at": "Γ", "conduction_bottom_at": "near k = (0, 0.47, 0)", "least_direct_gap_eV": 4.76, "least_direct_gap_at": "Γ", "band_gap_with_spin_orbit_eV": 4.72}, "structure": {"cell": {"a": 13.663, "b": 6.268, "c": 9.901, "beta": 122.06}, "sites": [["C", "8f", 0.1123, 0.2254, 0.46], ["C", "8f", 0.1428, 0.0802, 0.0636], ["H", "8f", 0.1345, 0.0369, 0.7626], ["H", "8f", 0.1566, 0.2488, 0.089], ["N", "8f", 0.1131, 0.2579, 0.5929], ["N", "8f", 0.1311, 0.0183, 0.4373], ["N", "8f", 0.1324, 0.061, 0.6566], ["S", "8f", 0.0894, 0.4285, 0.3248]], "relaxed_in": "r²SCAN+rVV10", "starting_structure": "a measured one from the Crystallography Open Database"}, "ground_state": {"method": "r²SCAN+rVV10", "program": "dft", "energy_above_hull_meV_per_atom": 221, "band_gap_eV": 3.73, "magnetic_order": "none"}, "notes_on_the_results": {"notes": ["Spin–orbit coupling doesn't change the gap in r²SCAN on this structure, and so is taken not to change HSE06's."]}, "run_times": {"this_property": ["HSE06 single point with band energies (32 atoms, 18 k-points, bands at 7 k-points): 20 s on 16 vCPUs (AMD EPYC).", "r²SCAN single point (32 atoms, 30 k-points): 8 s on 4 vCPUs (AMD EPYC).", "r²SCAN single point (32 atoms, 120 k-points): 9 s on 16 vCPUs (AMD EPYC).", "r²SCAN single point with band energies, 2 runs (32 atoms, 30 k-points): 6 s (bands at 28 k-points) and 10 s (bands at 84 k-points) on 16 vCPUs (AMD EPYC).", "r²SCAN+SOC single point with band energies (32 atoms, 30 k-points, with a search for the band edges over many further k-points): 18 s on 16 vCPUs (AMD EPYC).", "Together these used 17 vCPU-minutes.", "Of these, the runs added for a study of the band edges with spin–orbit coupling (methods run: r²SCAN, r²SCAN+SOC) used 12 vCPU-minutes.", "A calculation may also rest on runs that weren't added for it."]}}